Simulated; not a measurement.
{"formula": "SrSc2Te4", "space_group": "Pnma", "property": "effective masses", "method": {"name": "r²SCAN+rVV10 without spin–orbit coupling or phonons, as the bare bands' conductivity masses, averaged over each edge's carriers at 300 K", "program": "The DFT code and BoltzTraP2 26.3.1", "known_error": "In our tests against HSE06 with spin–orbit coupling, r²SCAN's mean masses were 8% off for the electrons of 12 semiconductors and 13% off for the holes of nine, which were mostly too light."}, "notes": ["A carrier's mass is the harmonic mean over directions.", "The distance to the next band is the least at one k-point, among the states within 0.1 eV of the edge.", "Spin–orbit coupling on its heavy atoms can change the masses markedly.", "The remaining notes are on the crystal's structure and ground state.", "Without spin–orbit coupling, a narrow gap in r²SCAN+rVV10 of a compound of Sb, Te, Hg or Tl can be too wide as well as too narrow.", "With spin–orbit coupling a gap in r²SCAN+rVV10 is usually too narrow, so it needn't be nearer the real one than the gap without."], "caution": "The crystal's structure or ground state is in some doubt; see the notes after the results.", "values": {"electron_mass_mₑ": 0.58, "electron_masses_by_direction_mₑ": {"along b": 0.28, "along c": 1.0, "along a": 1.5}, "electron_density_of_states_mass_mₑ": 0.73, "effective_density_of_conduction_states_at_300_K_per_cm3": 1.6e+19, "conduction_bottom_at": "Γ", "distance_to_the_next_conduction_band_eV": 0.13, "hole_mass_mₑ": 0.45, "hole_masses_by_direction_mₑ": {"along a": 0.22, "along c": 0.67, "along b": 1.5}, "hole_density_of_states_mass_mₑ": 0.68, "effective_density_of_valence_states_at_300_K_per_cm3": 1.4e+19, "valence_top_at": "Γ", "distance_to_the_next_valence_band_eV": 0.1}, "structure": {"cell": {"a": 13.203, "b": 4.229, "c": 15.368}, "sites": [["Sr", "4c", 0.238, 0.25, 0.1729], ["Sc", "4c", 0.0536, 0.25, 0.3883], ["Sc", "4c", 0.0845, 0.25, 0.9059], ["Te", "4c", 0.0933, 0.25, 0.5735], ["Te", "4c", 0.2981, 0.25, 0.8424], ["Te", "4c", 0.3757, 0.25, 0.5324], ["Te", "4c", 0.4682, 0.25, 0.2857]], "relaxed_in": "r²SCAN+rVV10", "starting_structure": "a calculated one from the Materials Project"}, "ground_state": {"method": "r²SCAN+rVV10", "program": "dft", "energy_above_hull_meV_per_atom": 0, "magnetic_order": "none"}, "notes_on_the_results": {"notes": ["The remaining notes are on the crystal's structure and ground state.", "The ground state's band edges weren't searched for again with spin–orbit coupling, so its gap with that may be too wide."]}, "run_times": {"this_property": ["r²SCAN+rVV10 single point with band energies, 7 runs (28 atoms, 28 k-points): from 16 s (bands at 1 k-point) to 2.4 min (bands at 320 k-points) on 16 vCPUs (AMD EPYC), summing to 9.0 min.", "BoltzTraP2, band interpolation and Boltzmann transport (28 atoms, 11 bands, 542 irreducible k-points): 7 s on 4 vCPUs (AMD EPYC).", "Together these used 2.4 vCPU-hours."]}}